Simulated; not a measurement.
{"series": "decomposition of an adsorbed fragment, as the crystal changes (reaction: SnH₂* → SnH* + H*; face: (001)-2×1; cover of the other sites: none; site: the two atoms of one dimer, bridged)", "what_changes": "the crystal", "about": "These values are gathered from the members' own records, and the series may have further members that aren't given here. A pair of members is compared in the methods that have both. The methods disagree on it if two put it in opposite orders, each by more than any stated margin, and it's otherwise too close to tell if one is within that margin. Signs are counted likewise. A percentage is null where the mean size is within the margin. Agreement between methods doesn't show that they're right.", "quantities": [{"quantity": "the barrier from the lowest earlier minimum on the surface to the saddle, in eV", "methods_and_checks": ["Plane-wave PAW DFT on slabs in the DFT code, with no zero-point terms. A learned potential proposed the structures, r²SCAN+rVV10 converged them, and any other method is a single point on those. This sort of step missed our check against measurements. Against a barrier that we estimated from the measured lifetime of SiH₃ on Si(001) and an assumed prefactor, with zero-point terms added and the lowest of our mechanisms, r²SCAN+rVV10 was 0.34 eV too low (36% of its size). On the same structures the error was 0.34 eV (37%) in HSE06-D3(BJ), 0.53 eV (56%) in rev-vdW-DF2, 0.40 eV (43%) in RPBE. RPBE has no dispersion term, so can put a state that dispersion binds, as it does a large adsorbed molecule, far too high. The methods' agreement is therefore also counted without it."], "members": [{"member": "Ge, bridging the two atoms of one dimer (Ge and Ge)", "r²SCAN+rVV10": 0.47, "HSE06-D3(BJ)": 0.54, "rev-vdW-DF2": 0.33, "RPBE": 0.42}, {"member": "Si, bridging the two atoms of one dimer (Si and Si)", "note": "Its own record lists a doubt.", "r²SCAN+rVV10": 0.52, "HSE06-D3(BJ)": 0.63, "rev-vdW-DF2": 0.45, "RPBE": 0.51}], "agreement": {"margin": 0.03, "all methods but RPBE": {"on_each_member's_sign": {"agree": 2, "disagree": 0}, "on_each_pair's_order": {"agree": 1, "disagree": 0}}, "all methods": {"on_each_member's_sign": {"agree": 2, "disagree": 0}, "on_each_pair's_order": {"agree": 1, "disagree": 0}}, "HSE06-D3(BJ) against r²SCAN+rVV10": {"on_each_member's_sign": {"agree": 2, "disagree": 0}, "on_each_pair's_order": {"agree": 1, "disagree": 0}, "mean_difference": 0.09, "mean_absolute_difference_as_percent_of_the_mean_size": 18.2, "mean_absolute_difference_in_changes_between_members_as_percent_of_their_mean_size": 80.0}, "rev-vdW-DF2 against r²SCAN+rVV10": {"on_each_member's_sign": {"agree": 2, "disagree": 0}, "on_each_pair's_order": {"agree": 1, "disagree": 0}, "mean_difference": -0.105, "mean_absolute_difference_as_percent_of_the_mean_size": 21.2, "mean_absolute_difference_in_changes_between_members_as_percent_of_their_mean_size": 140.0}, "RPBE against r²SCAN+rVV10": {"on_each_member's_sign": {"agree": 2, "disagree": 0}, "on_each_pair's_order": {"agree": 1, "disagree": 0}, "mean_difference": -0.03, "mean_absolute_difference_as_percent_of_the_mean_size": 6.1, "mean_absolute_difference_in_changes_between_members_as_percent_of_their_mean_size": 80.0}}}, {"quantity": "the largest rise on the whole way from the reactants to the products, any desorption included, in eV", "methods_and_checks": ["Plane-wave PAW DFT on slabs in the DFT code, with no zero-point terms. A learned potential proposed the structures, r²SCAN+rVV10 converged them, and any other method is a single point on those. This sort of step missed our check against measurements. Against a barrier that we estimated from the measured lifetime of SiH₃ on Si(001) and an assumed prefactor, with zero-point terms added and the lowest of our mechanisms, r²SCAN+rVV10 was 0.34 eV too low (36% of its size). On the same structures the error was 0.34 eV (37%) in HSE06-D3(BJ), 0.53 eV (56%) in rev-vdW-DF2, 0.40 eV (43%) in RPBE. RPBE has no dispersion term, so can put a state that dispersion binds, as it does a large adsorbed molecule, far too high. The methods' agreement is therefore also counted without it."], "members": [{"member": "Ge, bridging the two atoms of one dimer (Ge and Ge)", "r²SCAN+rVV10": 0.47, "HSE06-D3(BJ)": 0.54, "rev-vdW-DF2": 0.33, "RPBE": 0.42}, {"member": "Si, bridging the two atoms of one dimer (Si and Si)", "note": "Its own record lists a doubt.", "r²SCAN+rVV10": 0.52, "HSE06-D3(BJ)": 0.63, "rev-vdW-DF2": 0.45, "RPBE": 0.51}], "agreement": {"margin": 0.03, "all methods but RPBE": {"on_each_member's_sign": {"agree": 2, "disagree": 0}, "on_each_pair's_order": {"agree": 1, "disagree": 0}}, "all methods": {"on_each_member's_sign": {"agree": 2, "disagree": 0}, "on_each_pair's_order": {"agree": 1, "disagree": 0}}, "HSE06-D3(BJ) against r²SCAN+rVV10": {"on_each_member's_sign": {"agree": 2, "disagree": 0}, "on_each_pair's_order": {"agree": 1, "disagree": 0}, "mean_difference": 0.09, "mean_absolute_difference_as_percent_of_the_mean_size": 18.2, "mean_absolute_difference_in_changes_between_members_as_percent_of_their_mean_size": 80.0}, "rev-vdW-DF2 against r²SCAN+rVV10": {"on_each_member's_sign": {"agree": 2, "disagree": 0}, "on_each_pair's_order": {"agree": 1, "disagree": 0}, "mean_difference": -0.105, "mean_absolute_difference_as_percent_of_the_mean_size": 21.2, "mean_absolute_difference_in_changes_between_members_as_percent_of_their_mean_size": 140.0}, "RPBE against r²SCAN+rVV10": {"on_each_member's_sign": {"agree": 2, "disagree": 0}, "on_each_pair's_order": {"agree": 1, "disagree": 0}, "mean_difference": -0.03, "mean_absolute_difference_as_percent_of_the_mean_size": 6.1, "mean_absolute_difference_in_changes_between_members_as_percent_of_their_mean_size": 80.0}}}, {"quantity": "the reaction energy, in eV", "methods_and_checks": ["Plane-wave PAW DFT on slabs in the DFT code, with no zero-point terms. A learned potential proposed the structures, r²SCAN+rVV10 converged them, and any other method is a single point on those. This sort of step missed our check against measurements. Against a barrier that we estimated from the measured lifetime of SiH₃ on Si(001) and an assumed prefactor, with zero-point terms added and the lowest of our mechanisms, r²SCAN+rVV10 was 0.34 eV too low (36% of its size). On the same structures the error was 0.34 eV (37%) in HSE06-D3(BJ), 0.53 eV (56%) in rev-vdW-DF2, 0.40 eV (43%) in RPBE. RPBE has no dispersion term, so can put a state that dispersion binds, as it does a large adsorbed molecule, far too high. The methods' agreement is therefore also counted without it."], "members": [{"member": "Ge, bridging the two atoms of one dimer (Ge and Ge)", "r²SCAN+rVV10": -0.98, "HSE06-D3(BJ)": -1.02, "rev-vdW-DF2": -1.04, "RPBE": -0.88}, {"member": "Si, bridging the two atoms of one dimer (Si and Si)", "note": "Its own record lists a doubt.", "r²SCAN+rVV10": -0.69, "HSE06-D3(BJ)": -0.57, "rev-vdW-DF2": -0.63, "RPBE": -0.57}], "agreement": {"margin": 0.03, "all methods but RPBE": {"on_each_member's_sign": {"agree": 2, "disagree": 0}, "on_each_pair's_order": {"agree": 1, "disagree": 0}}, "all methods": {"on_each_member's_sign": {"agree": 2, "disagree": 0}, "on_each_pair's_order": {"agree": 1, "disagree": 0}}, "HSE06-D3(BJ) against r²SCAN+rVV10": {"on_each_member's_sign": {"agree": 2, "disagree": 0}, "on_each_pair's_order": {"agree": 1, "disagree": 0}, "mean_difference": 0.04, "mean_absolute_difference_as_percent_of_the_mean_size": 9.6, "mean_absolute_difference_in_changes_between_members_as_percent_of_their_mean_size": 55.2}, "rev-vdW-DF2 against r²SCAN+rVV10": {"on_each_member's_sign": {"agree": 2, "disagree": 0}, "on_each_pair's_order": {"agree": 1, "disagree": 0}, "mean_difference": 0.0, "mean_absolute_difference_as_percent_of_the_mean_size": 7.2, "mean_absolute_difference_in_changes_between_members_as_percent_of_their_mean_size": 41.4}, "RPBE against r²SCAN+rVV10": {"on_each_member's_sign": {"agree": 2, "disagree": 0}, "on_each_pair's_order": {"agree": 1, "disagree": 0}, "mean_difference": 0.11, "mean_absolute_difference_as_percent_of_the_mean_size": 13.2, "mean_absolute_difference_in_changes_between_members_as_percent_of_their_mean_size": 6.9}}}]}